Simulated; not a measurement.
{"formula": "Rh3Pb2Se2", "space_group": "R-3m", "property": "phonon-limited electrical resistivity", "method": {"name": "Harmonic phonons and their coupling to the electrons by linear response in PBEsol, with spin–orbit coupling, and then the Boltzmann equation, whose result our own script scales to the converged plasma energy", "program": "dft", "known_error": "In our tests on 16 heavy metals it gave 0.6 to 1.3 times the measured resistivities, and typically 0.85 times."}, "notes": ["The mesh of phonons stands for a supercell 11 Å wide. The electrons' smearing of 0.4 eV, with which the phonons were calculated, can hide a weak charge-density wave. For the sums over the Fermi surface, the phonons and their coupling were interpolated onto a much denser mesh.", "The resistivity that is given without an axis is the inverse of the conductivity's mean over directions, the mean free path is a mean too, and the plasma energy a root mean square.", "In our tests on 19 superconductors, which were without spin–orbit coupling, λ in PBEsol missed the value inferred from experiment by a factor of 1.4 on average.", "It's in PBEsol since we don't run r²SCAN's linear response with spin–orbit coupling."], "caution": "Some of these results are doubtful; see the notes after them.", "values": {"resistivity_300K_microohm_cm": 85, "resistivity_by_axis_300K_microohm_cm": {"a": 80, "c": 96}, "resistivity_rise_300K_percent_per_K": 0.35, "resistivity_77K_microohm_cm": 17, "resistivity_of_8nm_wire_along_best_of_three_axes_300K_microohm_cm": 110, "current_weighted_mean_free_path_300K_nm": 2.8, "drude_lifetime_300K_fs": 7.5, "electronic_thermal_conductivity_by_wiedemann_franz_300K_W_per_m_K": 8.6, "plasma_energy_eV": 2.8, "plasma_energy_by_axis_eV": {"a": 2.9, "c": 2.5}, "root_mean_square_fermi_speed_1e6_m_per_s": 0.35, "states_of_both_spins_at_fermi_level_per_eV_per_atom": 0.47, "electron_phonon_coupling_lambda": 0.52, "transport_electron_phonon_coupling": 0.56, "phonon_energy_below_which_half_of_the_transport_coupling_lies_meV": 8.3, "phonon_energy_below_which_half_of_the_resistivity_at_77K_lies_meV": 7.8}, "structure": {"cell": {"a": 5.766, "c": 14.632}, "sites": [["Rh", "9d", 0.5, 0, 0.5], ["Pb", "3a", 0, 0, 0], ["Pb", "3b", 0, 0, 0.5], ["Se", "6c", 0, 0, 0.2872]], "relaxed_in": "r²SCAN", "starting_structure": "a calculated one from the Materials Project"}, "ground_state": {"method": "r²SCAN", "program": "dft", "energy_above_hull_meV_per_atom": 0, "magnetic_order": "none"}, "notes_on_the_results": {"notes": ["The values aren't for the structure given, but for the one to which it relaxes again in PBEsol without spin–orbit coupling, where its volume is 3.1% smaller.", "In μΩ cm, the resistivity is 1207 times the transport coupling, λ_tr, over the square of the plasma energy in eV, times 0.98 for how fully 300 K excites the phonons, and times 0.98 for the rest: the current favours the states that scatter least, and the bands change within kT of the Fermi level. The rise with temperature and the value at 77 K are by Ziman's formula, which at 77 K lay 10 to 80% above the full Boltzmann equation in our tests.", "The mean free path is so short that a real crystal's resistivity would begin to saturate, below the value given. The wire is a square one along a, the best of three directions at right angles, whose walls scatter every electron diffusely. Wires in other directions may differ: in our two tests on cubic metals, they gave up to 7% more in NiAl, and about twice as much in ReO₃.", "The mean free path isn't scaled to the converged plasma energy, and its convergence with the mesh for the Fermi surface wasn't checked. With an eighth of the points on the mesh for the Fermi surface, the resistivity comes out 2% lower, and changes by up to 2% along single directions, and the wire's differs by 2%. The full mesh's density of states is within 3% of the converged one. The phonons' own mesh wasn't refined."]}, "run_times": {"this_property": ["PBEsol single point, 2 runs (7 atoms): 5 s (4×4×4 k-mesh) and 13 s (9×9×9 k-mesh) on 4 vCPUs (AMD EPYC).", "PBEsol relaxation (7 atoms, 320 k-points, 6 steps): 13 s on 4 vCPUs (AMD EPYC).", "PBEsol+SOC DFPT electron–phonon coupling with its ground state, Boltzmann resistivity and Eliashberg equations (7 atoms, 6×6×6 k-mesh, 2×2×2 q-mesh, 14×14×14 fine k- and q-mesh): 31 min on 60 vCPUs (Intel Xeon).", "Together these used 31 vCPU-hours."]}}